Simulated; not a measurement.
{"fragment": "SiCl3CH3", "formula": "SiCH3Cl3", "face": "δ-Ni₂Si(100)", "about": "Part of a network of reactions for the thermal atomic layer deposition of Ni2Si on itself. The slab was cut from the crystal at rev-vdW-DF2's lattice (a = 5.016, b = 3.715, c = 7.040 Å), and is 6.9 Å thick, with its lowest 44% of atoms held and Ni outermost. In rev-vdW-DF2 it had the lowest surface energy, by only 1 to 3%, of 57 endings of 9 low-index faces that aren't polar, each in its smallest cell, at chemical potentials midway between those of the film's equilibria with its two neighbouring solids. In rev-vdW-DF2's tests of this slab with Cl, CO and an adatom, a finer k-mesh than the energies' moved an energy of adsorption by up to 0.007 eV (0.5%), a wider cell (where the site was the same) by 0.009 eV (0.7%), and more held layers by 0.07 eV (5.0%), where the percentages are of those energies' mean size. The film is taken to be this form of the crystal, though it may grow in another, or be amorphous.", "method": "Plane-wave PAW DFT. rev-vdW-DF2 made the structures and vibrations, from starts that learned potentials proposed, and r²SCAN+rVV10, optB88-vdW and RPBE are single points on those structures. optB88-vdW is close kin to rev-vdW-DF2, so their agreement shows little, and RPBE has no dispersion, so it binds large fragments too weakly. A star marks what is adsorbed. Each fragment is alone in its cell on a clean face, where a film that grows is crowded and rough. Energies are electronic, with no zero-point energy unless they say so. The slab is Ni48Si24, with its lowest 32 atoms held, in a cell of 1.05 nm² by 25 Å, with a dipole correction. Its k-mesh is 2×2 shifted for structures and 3×3 for energies, which are extrapolated from a Gaussian smearing of 0.2 eV. Each energy had a search for lower electronic states. rev-vdW-DF2's also tested for a magnet, and the other methods have spin only where it found one. Free molecules and solids were relaxed in rev-vdW-DF2 too, in cells and meshes of their own, and each method has one cutoff for them and the slab. Atoms count as bonded within 1.22 times the sum of their covalent radii plus 0.1 Å, and hollows of different stacking aren't told apart. Wavenumbers are with the slab held still, so by the reduced mass the stretch of a bond to one of its atoms is too low, by up to about half where that atom is much the lighter.", "search": "The learned potential PET-MAD relaxed 112 starts, which were made by bringing the free molecule down onto the face, so a form that lies behind a barrier isn't among them. It then tried 96 changes to the lowest. Another learned potential relaxed 144 more starts. DFT relaxed 5 of the proposed structures.", "known_errors": ["Against 9 binding energies of H, O and small molecules on Ru, Rh and Ir, derived from measurements, the mean absolute error was 0.33 eV (29% of the mean size) in rev-vdW-DF2, 0.49 (43%) in r²SCAN+rVV10, 0.33 (29%) in optB88-vdW and 0.29 (25%) in RPBE. In rev-vdW-DF2, all of them were too strong. RPBE's error is mostly that of NH₃ and two alkanes, which it binds too weakly or not at all. In rev-vdW-DF2, 7 differences between them of over 0.2 eV (0.61 on average) were 25% off, and 100% had the right sign. So rev-vdW-DF2 missed our pass mark (0.2 eV and 25%, with differences under 50% off and 85% right in sign). Trends between faces are barely tested. No measured case had a halogen, a precursor or a large ligand, or was on Mo or a compound.", "A random 75 early fragments were searched again, about three times as hard and from another seed. In rev-vdW-DF2 that found a state over 0.1 eV lower (3% of a mean formation energy) in 6 of them, by at most 0.8 eV. The larger ones among them had had about 50 to 65 starts on PET-MAD, where later ones have 112."], "adsorption_energy_eV": {"reaction": "SiCl3CH3(g) → SiCl3CH3*", "rev-vdW-DF2": -1.05, "r²SCAN+rVV10": -1.26, "optB88-vdW": -1.09, "RPBE": -0.03, "range": "1.23 eV, 143% of their mean size (0.21 eV without RPBE)", "signs": "too near zero to tell"}, "formation_energy_eV": {"reaction": "CH4(g) + SiH4(g) + 3 HCl(g) → SiCl3CH3* + 4 H2(g)", "rev-vdW-DF2": -3.43, "r²SCAN+rVV10": -3.75, "optB88-vdW": -3.55, "RPBE": -1.99, "range": "1.76 eV, 55% of their mean size (0.32 eV without RPBE)", "signs": "agree"}, "desorption": {"about": "Whole, by detailed balance with an ideal gas, assuming that every collision sticks with no barrier, on 15 sites a nm². It may react sooner. The adsorbate's atoms vibrate harmonically on a rigid slab, with imaginary modes and those under 50 cm⁻¹ raised to that, which understates the entropy of what is loosely bound.", "°C": [200, 300, 400], "rev-vdW-DF2_zero_point_change_on_adsorbing_eV": 0.01, "free_energy_of_adsorption_at_10_Pa_eV": {"rev-vdW-DF2": [0.22, 0.47, 0.72], "r²SCAN+rVV10": [0.01, 0.26, 0.51], "optB88-vdW": [0.18, 0.43, 0.68]}, "log10_rate_constant_per_s": {"rev-vdW-DF2": [6.1, 7.9, 9.1], "r²SCAN+rVV10": [4.0, 6.1, 7.6], "optB88-vdW": [5.7, 7.6, 8.8], "range": [2.1, 1.8, 1.5]}, "unbound_at_this_structure_or_too_weakly_bound_for_a_rate_in": ["RPBE"]}, "in_rev-vdW-DF2": {"bonded": "Cl to 1 Ni (×2)", "bonds_to_the_slab_Å": {"Cl6–Ni(s)": [2.33], "Cl7–Ni(s)": [2.33]}, "own_bonds_Å": {"C1–H2": 1.1, "C1–H3": 1.1, "C1–H4": 1.1, "C1–Si5": 1.84, "Si5–Cl6": 2.09, "Si5–Cl7": 2.09, "Si5–Cl8": 2.05}, "bader_charge_e": 0.01, "bader_charges_e": {"C1": -0.78, "H2": 0.05, "H3": 0.05, "H4": 0.07, "Si5": 2.77, "Cl6": -0.71, "Cl7": -0.71, "Cl8": -0.73}, "work_function_eV": {"clean": 4.95, "with_it": 4.26}, "d_band_centre_of_the_bonded_atoms_when_clean_eV": -1.33, "largest_move_of_a_slab_atom_Å": 0.14, "wavenumbers_cm-1": "29 40 48 71 92 98 136 168 182 209 213 221 399 487 537 742 777 781 1237 1380 1380 2942 3023 3031", "poses_and_their_eV_above_it_on_the_structures_mesh": [["Cl to 1 Ni (×2)", 0.0], ["Cl to 1 Ni (×2)", 0.02], ["Cl to 1 Ni (×2)", 0.1], ["Cl to 1 Ni", 0.26]], "structure_Å": "C1 0.00 0.00 2.65; H2 0.32 -0.97 3.07; H3 -0.98 0.27 3.07; H4 -0.09 -0.10 1.56; Si5 1.23 1.29 3.10; Cl6 3.15 0.86 2.39; Cl7 0.70 3.19 2.39; Cl8 1.42 1.50 5.13; Ni(s) 3.20 0.72 0.06; Ni(s) 0.55 3.22 0.06"}, "run_times": ["a search for a fragment's poses with the learned potential PET-MAD (80 atoms): 733 s on 16 vCPUs (Intel Xeon).", "relaxations with a learned potential, and not DFT (80 atoms): 18 s on one shared H100.", "rev-vdW-DF2 relaxation of a slab, 6 runs (72 to 80 atoms): 23 to 362 s each on 16 vCPUs (AMD EPYC, Intel Xeon).", "rev-vdW-DF2 single point on a slab, with a search for lower electronic states, 3 runs (72 to 80 atoms): 17 to 314 s each on 16 vCPUs (AMD EPYC).", "r²SCAN+rVV10 single point on a slab, with a search for lower electronic states, 2 runs (72 to 80 atoms): 100 to 478 s each on 16 vCPUs (AMD EPYC, Intel Xeon).", "optB88-vdW single point on a slab, with a search for lower electronic states, 2 runs (72 to 80 atoms): 37 to 60 s each on 16 vCPUs (AMD EPYC).", "RPBE single point on a slab, with a search for lower electronic states, 2 runs (72 to 80 atoms): 30 to 71 s each on 16 vCPUs (AMD EPYC, Intel Xeon).", "rev-vdW-DF2 force constants of an adsorbate by finite differences in the DFT code, 2 runs (80 atoms): 302 to 315 s each on 16 vCPUs (AMD EPYC)."]}